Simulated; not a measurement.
{"formula": "MgAuAl2", "space_group": "Cmcm", "property": "electric field gradients and quadrupole couplings", "method": {"name": "r²SCAN", "program": "dft", "known_error": "These runs use's own PAW data, which differ from the ground state's."}, "notes": ["The gradients are for atoms at rest. Vzz is the tensor's principal value of largest size. A coupling is the size of eQVzz/h, for the isotope's tabulated quadrupole moment Q (Stone, IAEA, INDC(NDS)-0833, 2021).", "Spin–orbit coupling is left out, which can move the gradients at and beside Au. In our tests it moved some heavy elements' by next to nothing, and Bi's in Bi₂Se₃ by over half."], "caution": "Some of these results are doubtful; see the notes after them.", "structure": {"cell": {"a": 4.11, "b": 9.387, "c": 7.439}, "sites": [["Mg", "4c", 0, 0.0698, 0.25], ["Au", "4c", 0, 0.7832, 0.25], ["Al", "8f", 0, 0.36, 0.0514]], "relaxed_in": "r²SCAN", "starting_structure": "a calculated one from the Alexandria database"}, "values": {"sites": {"Mg": {"Vzz_1e21_V_per_m2": 2.08, "asymmetry": 0.89, "isotope": "25Mg", "quadrupole_coupling_size_MHz": 10.0, "highest_NQR_line_MHz": 2.7}, "Au": {"Vzz_1e21_V_per_m2": 6.6, "asymmetry": 0.26, "Vzz_axis": "along b (towards a neighbouring Mg)", "isotope": "197Au", "quadrupole_coupling_size_MHz": 87.3, "highest_NQR_line_MHz": 44.1}, "Al": {"Vzz_1e21_V_per_m2": -0.32, "asymmetry": 0.94, "isotope": "27Al", "quadrupole_coupling_size_MHz": 1.12, "highest_NQR_line_MHz": 0.3}}}, "ground_state": {"method": "r²SCAN", "program": "dft", "energy_above_hull_meV_per_atom": 0, "magnetic_order": "none"}, "notes_on_the_results": {"notes": ["By Löwdin's projections in the DFT code, Au's d orbitals hold 9.58 electrons, and dxy + dx²−y² − (dxz + dyz)/2 − dz² is −0.06, with z along the axis of Vzz. These counts move charge from anions to cations, so they compare only between sites with like neighbours, and to about 0.03 electron. A positive imbalance makes Vzz more positive, but uneven p orbitals, which aren't counted, often outweigh it.", "The gradient at Au is less sure than the known error says. Those of linear gold(I) were 11 to 38% too small, and those of square-planar gold(III) up to 1.9 mm/s off, most of all where the measured one is near zero.", "At Mg and Al, a coarser mesh of k-points may change the gradient by up to a quarter, or by 0.04 × 10²¹ V/m² where it is small.", "Where the asymmetry is near 1, Vzz's sign and axis say little."]}, "run_times": {"this_property": ["r²SCAN single point with electric field gradients (8 atoms, 2,880 k-points): 93 s on 4 vCPUs (Intel Xeon).", "r²SCAN single point with electric field gradients on a coarser k-mesh as a check (8 atoms, 1,512 k-points): 22 s on 4 vCPUs (Intel Xeon).", "r²SCAN single point (8 atoms, 800 k-points): 21 s on 4 vCPUs (AMD EPYC).", "Together these used 9.1 vCPU-minutes."]}}